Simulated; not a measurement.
{"formula": "PdZn3", "space_group": "Pmmn", "property": "relaxed structure and formation energy", "method": {"name": "r²SCAN", "program": "dft", "known_error": "On alloys and other crystals with few anions or none in our tests, it missed measured formation enthalpies by 0.05 eV per atom and volumes by 1.5% on average. Its competing phases and elements may have used any of our builds. Put on one zero, their energies agreed within 0.13 meV per atom in nine of ten, but about one magnetic run in fifty ended in another state."}, "notes": ["A learned potential took the relaxation's first steps, and DFT finished it. No distortion of lower symmetry was looked for, except any that an order of spins or orbitals brings, so the crystal may be unstable against one.", "The hull is built from a list of measured and predicted phases of these elements, in the same method. Most of those were relaxed by a learned potential and then loosely by DFT, which in a few left the potential's cell as it was.", "In our tests the cohesive energies of 22 transition metals missed by 0.4 eV per atom on average, and a compound carries its elements' errors in proportion.", "The states at the Fermi level are averaged over about 0.1 eV.", "A label such as Zn1 counts that element's sites, in the structure's order.", "The formation energy is relative to fcc Pd (ferromagnetic in r²SCAN, unlike the real metal; the moments lower that metal by about 10 meV per Pd atom) and hcp Zn."], "values": {"formation_energy_eV_per_atom": -0.364, "energy_above_hull_meV_per_atom": 12, "cohesive_energy_eV_per_atom": 2.49, "band_gap_eV": 0.0, "states_at_fermi_level_per_eV_per_atom": 0.24, "unenhanced_sommerfeld_coefficient_mJ_per_K2_per_mol_of_atoms": 0.57, "density_g_per_cm3": 9.06, "volume_Å3_per_atom": 13.87, "magnetic_order": "none", "dimensions_of_bonding": 3, "is_polar": false, "nearest_neighbours_Å": {"Zn–Zn": 2.62, "Pd–Zn": 2.64}, "neighbours": {"Pd": "12 Zn at 2.64 to 2.75 Å [anticuboctahedron]", "Zn1": "4 Pd (2 at 2.64 and 2 at 2.65 Å) and 8 Zn (4 at 2.69, 2 at 2.75 and 2 at 2.77 Å) [anticuboctahedron]", "Zn2": "8 Zn at 2.62 to 2.77 Å and 4 Pd (2 at 2.70, 1 at 2.74 and 1 at 2.75 Å) [anticuboctahedron]"}, "shortest_distances_of_other_pairs_Å": {"Pd–Pd": 3.75}, "lowest_mixture_of_other_formulas": [{"formula": "Pd3Zn10", "space_group": "Cm", "share_of_atoms": 0.542, "formation_energy_eV_per_atom": -0.346, "structure_is_from": "the Materials Project"}, {"formula": "Pd3Zn8", "space_group": "C2/m", "share_of_atoms": 0.458, "formation_energy_eV_per_atom": -0.388, "structure_is_from": "Alexandria"}], "energy_above_that_mixture_meV_per_atom": 1}, "structure": {"origin_choice": 2, "cell": {"a": 4.339, "b": 5.298, "c": 4.827}, "sites": [["Pd", "2a", 0.25, 0.25, 0.1576], ["Zn", "2b", 0.25, 0.75, 0.155], ["Zn", "4e", 0.25, 0.0028, 0.6582]], "relaxed_in": "r²SCAN", "before_relaxation": {"source": "a calculated one from the Open Quantum Materials Database", "space_group": "Pmmn", "origin_choice": 2, "cell": {"a": 4.395, "b": 5.366, "c": 4.852}, "sites": [["Pd", "2a", 0.25, 0.25, 0.1587], ["Zn", "2b", 0.25, 0.75, 0.1579], ["Zn", "4e", 0.25, 0.0024, 0.66]]}}, "notes_on_the_results": {"notes": ["The crystal lies 12 meV per atom above another structure of this formula, one from the Materials Project in space group I4/mmm. That structure has a formation energy of −0.376 eV per atom and 13.8 Å³ per atom, and is listed with 4 atoms in its primitive cell. On its own mesh of k-points, that structure's gap is zero in r²SCAN.", "No lower state came from starting with parallel spins."]}, "run_times": {"relaxation_and_ground_state": ["The learned potential PET-MAD, first guess at the structure, which DFT may not use (8 atoms): 12 s on 4 vCPUs (AMD EPYC).", "r²SCAN single point, 5 runs (8 atoms): from 14 s (300 k-points, light settings) to 29 s (784 k-points) on 4 vCPUs (Intel Xeon), summing to 1.7 min.", "r²SCAN relaxation, 2 runs (8 atoms): 9 s (336 k-points, 5 steps) and 27 s (784 k-points, 4 steps) on 16 vCPUs (Intel Xeon).", "r²SCAN single point with band energies (8 atoms, 420 k-points, bands at 330 k-points): 11 s on 16 vCPUs (Intel Xeon).", "Together these used 20 vCPU-minutes."]}}